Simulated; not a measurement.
{"formula": "Cu2Au8Sn", "space_group": "C2/m", "property": "plasma frequency and Fermi velocity", "method": {"name": "r²SCAN", "program": "The DFT code and BoltzTraP2 26.3.1", "known_error": "In our tests on 28 metals, its plasma frequencies missed the measured ones by 13% in the median and were mostly too high, most of all in the magnets Fe and FeSn, at 1.7 and 2.6 times the measured."}, "notes": ["BoltzTraP2 interpolated the bands from 6959 irreducible k-points. The sums over the Fermi surface are at 300 K, without spin–orbit coupling. The plasma frequency is Drude's, unscreened. All electrons are taken to have one mean free path λ, which isn't calculated. Correlations that make electrons heavier are left out."], "values": {"plasma_frequency_eV": 6.28, "rms_fermi_velocity_1e5_m_per_s": 9.68, "resistivity_times_mean_free_path_1e-16_ohm_m2": 12.7, "lowest_plasma_frequency_eV": 6.08, "highest_plasma_frequency_eV": 6.45, "resistivity_times_mean_free_path_along_best_axis_1e-16_ohm_m2": 12.2, "resistivity_times_mean_free_path_along_worst_axis_1e-16_ohm_m2": 13.2}, "structure": {"cell": {"a": 14.449, "b": 4.113, "c": 6.636, "beta": 108.09}, "sites": [["Cu", "4i", 0.2791, 0, 0.351], ["Au", "4i", 0.1063, 0, 0.4679], ["Au", "4i", 0.1811, 0, 0.9243], ["Au", "4i", 0.3454, 0, 0.7763], ["Au", "4i", 0.455, 0, 0.2785], ["Sn", "2a", 0, 0, 0]], "relaxed_in": "r²SCAN", "starting_structure": "a calculated one from the Alexandria database"}, "ground_state": {"method": "r²SCAN", "program": "dft", "energy_above_hull_meV_per_atom": 38, "magnetic_order": "none"}, "notes_on_the_results": {"notes": ["The plasma frequency is 6.45 eV at 11° from a, 6.31 along b and 6.08 at 11° from the normal to the ab plane, with a root mean square of 6.28. On their own k-mesh, these sums have 0.27 states per eV and atom at the Fermi level.", "The resistivity times λ is 12.2 × 10⁻¹⁶ Ω m² at 2° from a, 12.6 along b and 13.2 at 2° from the normal to the ab plane, with a harmonic mean of 12.7."]}, "run_times": {"this_property": ["r²SCAN single point with band energies, 19 runs (11 atoms, 240 k-points): from 15 s (bands at 320 k-points) to 74 s (bands at 870 k-points) on 16 vCPUs, summing to 13 min.", "BoltzTraP2, band interpolation and Boltzmann transport, 4 runs (11 atoms): from 10 s (5 bands, 121 irreducible k-points) to 33 s (6 bands, 2,481 irreducible k-points) on 4 vCPUs (Intel Xeon), summing to 67 s.", "BoltzTraP2, band interpolation and Boltzmann transport (11 atoms, 5 bands, 6,959 irreducible k-points): 2.0 min on 32 vCPUs (Intel Xeon).", "Together these used 4.5 vCPU-hours."]}}